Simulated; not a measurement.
{"formula": "AgPd2F6", "space_group": "C2/m", "property": "effective masses", "method": {"name": "r²SCAN without spin–orbit coupling or phonons, as the bare bands' conductivity masses, averaged over each edge's carriers at 300 K", "program": "The DFT code and BoltzTraP2 26.3.1", "known_error": "We have no test on magnets or on bands as narrow as its holes', whose masses depend strongly on the functional, and whose real carriers often hop as small polarons."}, "notes": ["A carrier's mass is the harmonic mean over directions.", "The distance to the next band is the least at one k-point, among the states within 0.1 eV of the edge.", "A density-of-states mass is that of one band with both spins which would hold as many carriers.", "The moments are held in their order, which a real crystal may have lost at 300 K. Another order, even of nearly the same energy, can halve or double a heavy mass.", "Coordinates of k are in the reciprocal axes of the conventional cell.", "The remaining notes are on the crystal's structure and ground state.", "r²SCAN can choose the wrong magnetic order, or give one to a crystal that really has none."], "caution": "Some of these results are doubtful; see the notes after them.", "values": {"electron_mass_mₑ": 1.2, "electron_masses_by_direction_mₑ": {"at 14° from the normal to the bc plane": 0.65, "along b": 1.2, "at 14° from c": 5.8}, "electron_density_of_states_mass_mₑ": 0.87, "effective_density_of_conduction_states_at_300_K_per_cm3": 2e+19, "conduction_bottom_at": "zone-boundary point k = (0, 0, 0.5)", "distance_to_the_next_conduction_band_of_its_spin_eV": 1.23, "distance_to_the_conduction_bottom_of_the_other_spin_eV": 1.25, "hole_mass_mₑ": 3.3, "hole_masses_by_direction_mₑ": {"at 7° from the normal to the bc plane": 1.9, "at 7° from c": 4.9, "along b": 5.3}, "hole_density_of_states_mass_mₑ": 2.4, "effective_density_of_valence_states_at_300_K_per_cm3": 9.5e+19, "valence_top_at": "Γ", "distance_to_the_next_valence_band_of_its_spin_eV": 0.16, "distance_to_the_valence_top_of_the_other_spin_eV": 0.05}, "structure": {"cell": {"a": 6.607, "b": 10.882, "c": 4.787, "beta": 118.41}, "sites": [["Ag", "2a", 0, 0, 0], ["Pd", "4f", 0.25, 0.25, 0.5], ["F", "4h", 0, 0.1476, 0.5], ["F", "8j", 0.2367, 0.3644, 0.8054]], "relaxed_in": "r²SCAN", "starting_structure": "a calculated one from the Alexandria database"}, "ground_state": {"method": "r²SCAN", "program": "dft", "energy_above_hull_meV_per_atom": 104, "magnetic_order": "ferromagnetic", "kind_of_order_is_decided_in_this_method": false}, "notes_on_the_results": {"notes": ["The gap of these bands, 0.12 eV, is well under HSE06's, 1.45, so their edges may be other states than the real ones, or have other shapes.", "The remaining notes are on the crystal's structure and ground state.", "Another structure of this formula, one from Alexandria in space group P4_2/mnm, lies 62 meV per atom below the crystal.", "The magnetic order is undecided, since the lowest states are too close to rank with confidence.", "The gap depends on the order: in r²SCAN and on the same k-points, another state, with opposed spins and no net moment, has a gap that is 0.13 eV wider.", "Without a U, the gap in r²SCAN of a compound with moments on an open d shell can be several times too narrow."]}, "run_times": {"this_property": ["r²SCAN single point with band energies, 5 runs (9 atoms, 288 k-points, spin-polarised): from 16 s (bands at 166 k-points) to 22 s (bands at 112 k-points) on 16 vCPUs (AMD EPYC), summing to 97 s.", "BoltzTraP2, band interpolation and Boltzmann transport (9 atoms, 11 bands, 537 irreducible k-points): 14 s on 4 vCPUs (AMD EPYC).", "Together these used 27 vCPU-minutes."]}}